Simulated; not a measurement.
{"formula": "Ba3Sb4", "space_group": "Fdd2", "property": "refractive index and optical absorption", "method": {"name": "r²SCAN+rVV10 by independent particles, moved to HSE06's gap, without excitons, local fields, phonons or spin–orbit coupling", "program": "dft", "known_error": "In our tests on 54 crystals with direct gaps over 1.2 eV, it missed the refractive index measured below the gap by 3% on average, while Abbe numbers were about a quarter too high, and absorption near the edge was often only half the measured."}, "notes": ["Local fields, which are strong in a molecule or a molecular ion, would lower the index most along its bonds, and can halve the birefringence. If p, d or f levels of Sb form a band edge, spin–orbit coupling mixes them, which can brighten a weak or forbidden transition, though not one that parity forbids.", "The remaining notes are on the crystal's structure and ground state.", "Without spin–orbit coupling, a narrow gap in r²SCAN+rVV10 of a compound of Sb, Te, Hg or Tl can be too wide as well as too narrow."], "caution": "Some of these results are doubtful; see the notes after them.", "values": {"refractive_index_at_long_wavelengths": 3.35, "electronic_permittivity": 11.2, "refractive_index_at_589_nm": 3.11, "refractive_index_at_589_nm_by_polarisation": {"along a": 3.03, "along b": 3.41, "along c": 3.27}, "birefringence_at_long_wavelengths": 0.48, "birefringence_at_589_nm": 0.379, "abbe_number": null, "onset_of_direct_absorption_at_1_per_μm_eV": 1.11, "onset_above_band_gap_eV": 0.29, "onset_of_direct_absorption_at_10_per_μm_eV": 1.41, "direct_absorption_at_589_nm_per_μm": 35, "efficiency_of_an_ideal_solar_cell_0.5_μm_thick_by_direct_absorption_percent": 22.0}, "structure": {"cell": {"a": 16.561, "b": 20.052, "c": 6.666}, "sites": [["Ba", "8a", 0, 0, 0], ["Ba", "16b", 0.0033, 0.1664, 0.47], ["Sb", "16b", 0.0837, 0.3311, 0.4737], ["Sb", "16b", 0.0881, 0.496, 0.0035]], "relaxed_in": "r²SCAN+rVV10", "starting_structure": "a calculated one, made by putting other elements into a structure from the Materials Project or the Crystallography Open Database and relaxing it with the learned potential PET-OMat"}, "ground_state": {"method": "r²SCAN+rVV10", "program": "dft", "energy_above_hull_meV_per_atom": 0, "magnetic_order": "none"}, "notes_on_the_results": {"notes": ["Every transition is moved up by 0.31 eV, which makes the least direct gap 0.98 eV, as in HSE06. The band gap in HSE06 is 0.82 eV, and without phonons nothing is absorbed between the two.", "The transition across r²SCAN+rVV10's least direct gap, at Γ, is weak: its Kane energy 2|p|²/m is 0.18 eV, as a mean over polarisations (0.00 along a, 0.00 along b and 0.55 along c). The first transition at that point whose mean Kane energy is 1 eV or more lies 1.08 eV higher.", "The polarisations' onsets lie close together: their spread, from where one reaches 1 per μm to where all do, is 0.04 eV.", "Up to 8 eV, the mean ε₂, smoothed, has peaks of 12 at 2.0 eV, 9.4 at 2.8 eV and 11 at 4.3 eV.", "Light of 589 nm lies above the direct gap, so the index there is the real part of a complex one, which we haven't tested and which can change fast with the wavelength. The mean index doesn't rise from 656 nm to 486, where it is 4.00 and 3.23, so it has no Abbe number.", "Sunlight (AM1.5G) offers 53.1 mA/cm² above the band gap of 0.82 eV, of which a film 500 nm thick on a mirror, with no reflection at its front, absorbs 44.7 by direct transitions. With only the radiative loss of a perfect absorber with that gap, a film's efficiency would be 22.0%.", "Spin–orbit coupling, which is left out, narrows the least direct gap by 0.11 eV, and may move the onsets by as much.", "The onsets share the error of HSE06's gap. In our tests on 27 semiconductors to which it gave under 1 eV, HSE06 missed the measured gap by 0.2 eV on average."]}, "run_times": {"this_property": ["HSE06 single point with band energies, 2 runs (14 atoms, 45 k-points): 52 s (bands at 1 k-point) and 54 s (bands at 5 k-points) on 32 vCPUs (AMD EPYC).", "r²SCAN+rVV10 single point with independent-particle optics, 2 runs (14 atoms, 81 k-points): 72 s (1 k-point for the optics, 55 empty bands) and 6.5 min (123 empty bands) on 16 vCPUs (AMD EPYC).", "Together these used 3.0 vCPU-hours."]}}